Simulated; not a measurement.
{"formula": "ZrMn3", "space_group": "R-3m", "property": "electric field gradients and quadrupole couplings", "method": {"name": "r²SCAN", "program": "dft", "known_error": "In our tests on 74 crystals, none a known magnet or with a U, 83 quadrupole couplings lay typically 10% from the measured ones, but small ones can be far off, and in four salts with nearly degenerate d orbitals Fe's Mössbauer splittings were mostly 1.6 to 3 times too large."}, "notes": ["The gradients are for atoms at rest. Vzz is the tensor's principal value of largest size. A coupling is the size of eQVzz/h, for the isotope's tabulated quadrupole moment Q (Stone, IAEA, INDC(NDS)-0833, 2021). A site's number counts its element's sites in the structure's order.", "The remaining notes are on the crystal's structure and ground state.", "r²SCAN can give a metal moments that are too large, or that the real one lacks, and can choose the wrong order.", "r²SCAN's large moments on Mn made several metals' volumes over 5% too large in our tests."], "caution": "Some of these results are doubtful; see the notes after them.", "structure": {"cell": {"a": 5.199, "c": 24.655}, "sites": [["Zr", "3a", 0, 0, 0], ["Zr", "6c", 0, 0, 0.1393], ["Mn", "3b", 0, 0, 0.5], ["Mn", "6c", 0, 0, 0.3364], ["Mn", "18h", 0.1623, 0.8377, 0.249]], "relaxed_in": "r²SCAN", "starting_structure": "a calculated one from the Alexandria database"}, "values": {"sites": {"Zr1": {"Vzz_1e21_V_per_m2": -2.03, "asymmetry": 0.78, "isotope": "91Zr", "quadrupole_coupling_size_MHz": 8.65, "highest_NQR_line_MHz": 2.37}, "Zr2": {"Vzz_1e21_V_per_m2": -2.57, "asymmetry": 0.06, "isotope": "91Zr", "quadrupole_coupling_size_MHz": 10.9, "highest_NQR_line_MHz": 3.28}, "Mn1": {"Vzz_1e21_V_per_m2": -3.68, "asymmetry": 0.03, "Vzz_axis": "at 26° to its shortest bond (to Mn)", "isotope": "55Mn", "quadrupole_coupling_size_MHz": 29.4, "highest_NQR_line_MHz": 8.82}, "Mn2": {"Vzz_1e21_V_per_m2": -3.35, "asymmetry": 0.11, "Vzz_axis": "along c", "isotope": "55Mn", "quadrupole_coupling_size_MHz": 26.7, "highest_NQR_line_MHz": 8.0}, "Mn3": {"Vzz_1e21_V_per_m2": -2.6, "asymmetry": 0.12, "isotope": "55Mn", "quadrupole_coupling_size_MHz": 20.7, "highest_NQR_line_MHz": 6.2}}}, "ground_state": {"method": "r²SCAN", "program": "dft", "energy_above_hull_meV_per_atom": 49, "magnetic_order": "antiferromagnetic"}, "notes_on_the_results": {"notes": ["By Löwdin's projections, Mn1's d orbitals hold 5.62 electrons, and dxy + dx²−y² − (dxz + dyz)/2 − dz² is −0.07, with z along the axis of Vzz; Mn2's d orbitals hold 5.63 electrons, and dxy + dx²−y² − (dxz + dyz)/2 − dz² is +0.01, with z along the axis of Vzz; Mn3's d orbitals hold 5.65 electrons, and dxy + dx²−y² − (dxz + dyz)/2 − dz² is −0.04, with z along the axis of Vzz. These counts move charge from anions to cations, so they compare only between sites with like neighbours, and to about 0.03 electron. A positive imbalance makes Vzz more positive, but uneven p orbitals, which aren't counted, often outweigh it.", "At Zr1 and Zr2, a coarser mesh of k-points may change the gradient by up to a quarter, or by 0.04 × 10²¹ V/m² where it is small.", "The gradients are those of the magnetic state, whose order, uneven filling of the orbitals or slight distortion can give a site a gradient or an asymmetry that the structure's symmetry forbids. Where it makes a site's atoms differ, the largest is given. Vzz runs from −2.60 to +2.03 at Mn3. An NQR line leaves out the hyperfine field of that order, which would split it.", "The remaining notes are on the crystal's structure and ground state.", "In its magnetic order, a distortion strains the crystal by up to 1.2% and shifts atoms by up to 0.09 Å, which is averaged out in the structure that is given."]}, "run_times": {"this_property": ["r²SCAN single point with electric field gradients, 2 runs (24 atoms, spin-polarised): 71 s (240 k-points) and 5.3 min (576 k-points) on 16 vCPUs (AMD EPYC).", "r²SCAN single point (24 atoms, 240 k-points, spin-polarised): 1.8 min on 16 vCPUs (AMD EPYC).", "Together these used 2.2 vCPU-hours."]}}